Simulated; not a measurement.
{"formula": "CrMn22C6", "space_group": "Fm-3m", "property": "magnetic ground state among collinear orders", "method": {"name": "r²SCAN", "program": "dft", "known_error": "On metals of V to Ni other than oxides and halides in our tests, it told rightly whether a magnet has a net moment or is an antiferromagnet in 82 of 96, made strong magnets' net moments 14% too large on average, and gave moments to 13 of 22 that have no magnetic order. Its competing phases and elements may have used any of our builds. Put on one zero, their energies agreed within 0.13 meV per atom in nine of ten, but about one magnetic run in fifty ended in another state."}, "notes": ["The moments are spins alone, and a site's is that within a sphere whose radius is about 0.4 of its atom's shortest bond.", "A label such as Mn1 counts that element's sites, in the structure's order.", "r²SCAN puts the magnetic metals Cr, Fe and Co too low in energy beside many of their compounds, so one that has been made can seem unstable, most of all where that element is among its competing phases.", "Plain r²SCAN's moments in the antiferromagnetic metals that we tested were about right where the measured ones are large, but 1 to 2 μB too high where those are about 2 μB or less. Plain r²SCAN also gives moments, small or large, to many metals that have no magnetic order.", "r²SCAN's large moments on Mn made several metals' volumes over 5% too large in our tests."], "caution": "Some of these results are doubtful; see the notes after them.", "structure": {"cell": {"a": 10.677}, "sites": [["Cr", "4a", 0, 0, 0], ["Mn", "8c", 0.25, 0.25, 0.25], ["Mn", "32f", 0.383, 0.383, 0.383], ["Mn", "48h", 0, 0.1694, 0.1694], ["C", "24e", 0.2848, 0, 0]], "relaxed_in": "r²SCAN", "starting_structure": "a calculated one from the Alexandria database"}, "values": {"magnetic_order": "antiferromagnetic", "kind_of_order_is_decided_in_this_method": false, "net_moment_μB_per_formula_unit": 0.0, "site_moments_μB": {"Cr": [2.97, -2.97], "Mn1": [3.46, -3.46], "Mn2": [1.94, -1.94, 1.65, -1.65], "Mn3": [3.23, -3.23, 2.59, -2.59, 1.93, -1.93], "C": [0.12, -0.12]}, "list_of_orders": [{"order": "spins opposed in all of the Mn3–Mn3 pairs at 2.43 Å, all of the Mn1–Mn2 pairs at 2.46 Å, 1/3 of the Mn2–Mn2 pairs at 2.50 Å and half of the Cr–Mn3 pairs at 2.56 Å (2.3 μB on Cr)", "energy_meV_per_magnetic_atom": -141}, {"order": "the ground state's order (spins opposed in all of the Mn3–Mn3 pairs at 2.43 Å, all of the Mn1–Mn2 pairs at 2.46 Å, half of the Mn2–Mn2 pairs at 2.50 Å and 3/4 of the Cr–Mn3 pairs at 2.56 Å)", "energy_meV_per_magnetic_atom": -141}, {"order": "spins opposed in all of the Mn3–Mn3 pairs at 2.43 Å, all of the Mn1–Mn2 pairs at 2.46 Å, all of the Mn2–Mn2 pairs at 2.50 Å and half of the Cr–Mn3 pairs at 2.56 Å", "energy_meV_per_magnetic_atom": -141}, {"order": "Cr opposed to Mn (spins opposed in none of the Mn3–Mn3 pairs at 2.43 Å, none of the Mn1–Mn2 pairs at 2.46 Å, none of the Mn2–Mn2 pairs at 2.50 Å and all of the Cr–Mn3 pairs at 2.56 Å)", "energy_meV_per_magnetic_atom": 0}]}, "ground_state": {"method": "r²SCAN", "program": "dft", "energy_above_hull_meV_per_atom": 111}, "notes_on_the_results": {"notes": ["By their coarse meshes of k-points, the list's energies can be several meV off.", "The magnetic order is undecided, since the lowest states are too close to rank with confidence. One of them has a net moment of 4.2 μB per formula unit, and the values are for another. Spins are opposed in all of the Mn3–Mn3 pairs at 2.43 Å and in all of the Mn1–Mn2 pairs at 2.46 Å.", "This is the lowest state found from 101 collinear starts. The list's distances and energies, per Cr or Mn atom, are from rougher runs with fewer k-points, on one structure close to the final one. With the two compared states relaxed and with the full k-points, this state lies 81 meV per Cr or Mn atom below the state that parallel spins led to. The order that is lowest in the list ends 6.3 meV per Cr or Mn atom above this one. Some spins of a parallel start turned over by themselves, so there is no relaxed parallel state to compare with. The list leaves out further states, from −123 up.", "By our own fit to the orders' energies, the couplings compete. So a non-collinear order, which this search leaves out, may be lower.", "In its magnetic order, a distortion strains the crystal by up to 1.5% and shifts atoms by up to 0.08 Å, which is averaged out in the structure that is given."]}}